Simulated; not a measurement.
{"formula": "CaNi4Sb12", "space_group": "Im-3", "property": "optical response and colour of a metal", "method": {"name": "r²SCAN", "program": "dft", "known_error": "In our tests on 21 metals, its reflectance near 633 nm missed the measured one by 4 percentage points in the median, but by 19 to 28 in copper, TiN and AuAl₂, and in an earlier test by 38 in VN."}, "notes": ["The spectrum is that of independent particles, without local fields or spin–orbit coupling. The free electrons' damping isn't calculated, but taken as 0.1 eV. The transitions between bands are smeared by 0.1 eV, and their lifetimes, which would smooth peaks and dips, are left out.", "A reflectance is a flat surface's at normal incidence, and the colour is that of its mirror reflection in daylight. They and ε are means over polarisations. The film is free-standing and has that mean ε, and the sunlight is AM1.5G. The sphere is far smaller than the wavelength, and a value for a range is a mean over photon energy. The dip is the lowest clear local minimum from 390 to 750 nm, and its place is only rough.", "The lowest plasmon is taken as the first energy at which ε₁ rises through zero with an ε₂ under 2, or under 5 if that zero is sharp. The strongest peak of energy loss can lie far higher. Over 8 eV ε₁ often grazes zero, so the plasmon can be many eV wide, and another zero could have counted. Its energy hasn't been tested against measurement."], "values": {"unscreened_plasma_energy_of_free_electrons_eV": 3.49, "lowest_plasmon_eV": 15.73, "interband_onset_eV": null, "reflectance_percent": {"450 nm": 57, "550 nm": 58, "633 nm": 58, "650 nm": 59}, "permittivity_at_633_nm": {"ε1": -1.5, "ε2": 25}, "dip_in_reflectance": {"wavelength_nm": 440, "reflectance_percent": 56}, "interband_ε2": {"0.5 eV": 98, "0.75 eV": 52, "1 eV": 34, "1.25 eV": 31, "1.5 eV": 30, "2 eV": 24, "3 eV": 21, "5 eV": 6.4}, "plasmonic_quality_−ε1/ε2_at_633_nm": 0.06, "colour_CIELAB": {"L*": 81, "a*": 0, "b*": 0, "C*": 0}, "sunlight_absorbed_by_an_opaque_piece_percent": 37, "daylight_through_a_10_nm_film_percent": 18, "absorption_of_a_small_sphere_in_water_um2_per_um3": {"400 to 700 nm": 12, "700 to 1350 nm": 4.5}, "mean_interband_ε2_from_800_to_2500_nm": 44}, "structure": {"cell": {"a": 9.266}, "sites": [["Ca", "2a", 0, 0, 0], ["Ni", "8c", 0.25, 0.25, 0.25], ["Sb", "24g", 0, 0.16, 0.3367]], "relaxed_in": "r²SCAN", "starting_structure": "a calculated one from the Alexandria database"}, "ground_state": {"method": "r²SCAN", "program": "dft", "energy_above_hull_meV_per_atom": 59, "magnetic_order": "none"}, "notes_on_the_results": {"notes": ["The mean ε₁ first rises through zero at 1.60 eV, but with an ε₂ of 31 that is too damped to count as a plasmon. The lowest zero that is sharp, or has little loss, is the plasmon at 15.73 eV.", "The mean ε₂ of the transitions between bands is already over 1 at 0.3 eV, the lowest energy that is looked at, so no onset is given. A clear window, in which it stays under 1 just above the plasmon, is looked for only where the plasmon lies under 5 eV.", "The absorption of a small sphere of it in water has no strong, clear peak between 0.5 and 5 eV, but rises to 75 μm² per μm³ by 5 eV. The sphere's plasmon needs ε₁ near −3.5 and a small ε₂."]}, "run_times": {"this_property": ["r²SCAN single point with independent-particle optics (17 atoms, 6×6×6 k-mesh, 270 bands, k·p interpolation between the k-points): 5.4 min on 4 vCPUs (Intel Xeon)."]}}